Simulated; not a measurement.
{"formula": "CsLaMgBr6", "space_group": "P-31c", "property": "refractive index and optical absorption", "method": {"name": "r²SCAN+rVV10 by independent particles, moved to HSE06's gap, without excitons, local fields, phonons or spin–orbit coupling", "program": "dft", "known_error": "In our tests on 54 crystals with direct gaps over 1.2 eV, it missed the refractive index measured below the gap by 3% on average, while Abbe numbers were about a quarter too high, and absorption near the edge was often only half the measured."}, "notes": ["r²SCAN+rVV10 misplaces the f levels of La, so the transitions from or to them are unreliable.", "The onsets rest on HSE06's gap, which is too narrow in such halides, and leave out excitons, which lower a real edge and so take back part of that error. In our tests on five, that gap lay from 1.5 eV under the measured edge of absorption to 0.3 above it.", "The remaining notes are on the crystal's structure and ground state.", "The gap of a halide in r²SCAN+rVV10 is typically 25 to 35% too narrow, by our tests."], "caution": "Some of these results are doubtful; see the notes after them.", "structure": {"cell": {"a": 7.308, "c": 15.62}, "sites": [["Cs", "2b", 0, 0, 0], ["La", "2c", "1/3", "2/3", 0.25], ["Mg", "2d", "2/3", "1/3", 0.25], ["Br", "12i", 0.0265, 0.3845, 0.6473]], "relaxed_in": "r²SCAN+rVV10", "starting_structure": "a calculated one from the Alexandria database"}, "values": {"refractive_index_at_long_wavelengths": 1.7, "electronic_permittivity": 2.88, "refractive_index_at_589_nm": 1.73, "refractive_index_at_589_nm_by_polarisation": {"across c": 1.73, "along c": 1.71}, "birefringence_at_long_wavelengths": 0.022, "birefringence_at_589_nm": 0.025, "abbe_number": 34, "onset_of_direct_absorption_at_1_per_μm_eV": 5.57, "onset_above_band_gap_eV": 0.03, "onset_of_direct_absorption_at_10_per_μm_eV": 5.65, "direct_absorption_at_589_nm_per_μm": 0, "efficiency_of_an_ideal_solar_cell_0.5_μm_thick_by_direct_absorption_percent": 0.0}, "ground_state": {"method": "r²SCAN+rVV10", "program": "dft", "energy_above_hull_meV_per_atom": 88, "magnetic_order": "none"}, "notes_on_the_results": {"notes": ["Every transition is moved up by 0.98 eV, which makes the least direct gap 5.55 eV, as in HSE06. That is also its band gap, to within 0.02 eV.", "The transition across r²SCAN+rVV10's least direct gap, at M, is forbidden or nearly so: its Kane energy 2|p|²/m is under 0.01 eV. The first transition at that point whose mean Kane energy is 1 eV or more lies 0.73 eV higher.", "The polarisations' onsets lie close together: their spread, from where one reaches 1 per μm to where all do, is 0.02 eV.", "Up to 13 eV, the mean ε₂, smoothed by 0.1 eV, has peaks of 2.8 at 6.5 eV, 4.9 at 8.2 eV and 3.0 at 11.0 eV.", "Spin–orbit coupling, which is left out, narrows the least direct gap by 0.16 eV, and may move the onsets by as much."]}, "run_times": {"this_property": ["HSE06 single point with band energies (18 atoms, 12 k-points, bands at 2 k-points): 21 s on 16 vCPUs (AMD EPYC).", "r²SCAN+rVV10 single point with independent-particle optics (18 atoms, 32 k-points, 216 bands, k·p interpolation between the k-points): 2.1 min on 4 vCPUs (Intel Xeon).", "r²SCAN+rVV10 single point with independent-particle optics (18 atoms, 32 k-points, 1 k-point for the optics, 87 empty bands): 60 s on 4 vCPUs (Intel Xeon).", "Together these used 18 vCPU-minutes."]}}